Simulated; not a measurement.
{"formula": "La4Ag3Au2", "space_group": "P-3m1", "property": "Mössbauer parameters", "of": {"nucleus": "197Au"}, "method": {"name": "r²SCAN", "program": "dft", "known_error": "Those of linear gold(I) were 11 to 38% too small, and those of square-planar gold(III) up to 1.9 mm/s off, most of all where the measured one is near zero."}, "notes": ["Spin–orbit coupling is left out, which can move the gradients at and beside Au. In our tests it moved some heavy elements' by next to nothing, and Bi's in Bi₂Se₃ by over half.", "The line was fitted to shifts from −1.47 to +2.45 mm/s, so one outside that range may be further off."], "values": {"sites": {"Au": {"isomer_shift_mm_per_s": null, "quadrupole_splitting_mm_per_s": -0.59, "Vzz_1e21_V_per_m2": -5.59, "asymmetry": 0, "Vzz_axis": "along c (along its bonds to Ag and La)"}}}, "structure": {"cell": {"a": 5.157, "c": 10.103}, "sites": [["La", "2c", 0, 0, 0.3453], ["La", "2d", "1/3", "2/3", 0.1244], ["Ag", "1a", 0, 0, 0], ["Ag", "2d", "1/3", "2/3", 0.5089], ["Au", "2d", "1/3", "2/3", 0.8115]], "relaxed_in": "r²SCAN", "starting_structure": "a calculated one from the Alexandria database"}, "ground_state": {"method": "r²SCAN", "program": "dft", "energy_above_hull_meV_per_atom": 69, "magnetic_order": "none"}, "notes_on_the_results": {"notes": ["The parameters are for atoms at rest. Velocities are for the γ ray of 77.3 keV. The splitting has the sign of eQVzz, for the ground level's tabulated quadrupole moment Q of +547 mb (Stone, IAEA, INDC(NDS)-0833, 2021).", "At Au the isomer shift comes out as +7.09 mm/s.", "By Löwdin's projections in the DFT code, Au's d orbitals hold 9.56 electrons, and dxy + dx²−y² − (dxz + dyz)/2 − dz² is −0.01, with z along the axis of Vzz. These counts move charge from anions to cations, so they compare only between sites with like neighbours, and to about 0.03 electron. A positive imbalance makes Vzz more positive, but uneven p orbitals, which aren't counted, often outweigh it.", "The isomer shift is against a source in Pt, from the density at the nucleus by a straight line that is fitted to the measured shifts of 12 sites. It misses those by nearly a fifth of their range, so the shift isn't given as a value."]}, "run_times": {"this_property": ["r²SCAN single point with electric field gradients (9 atoms, 1,944 k-points): 3.2 min on 4 vCPUs (Intel Xeon).", "r²SCAN single point with electric field gradients on a coarser k-mesh as a check (9 atoms, 1,029 k-points): 82 s on 4 vCPUs (Intel Xeon).", "r²SCAN single point (9 atoms, 450 k-points): 46 s on 4 vCPUs (Intel Xeon).", "Together these used 21 vCPU-minutes."]}}